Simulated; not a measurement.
{"formula": "Sr3(BO3)P", "space_group": "P6_3/mmc", "property": "lattice thermal conductivity", "of": {"temperature_K": 300}, "method": {"name": "the phonons' Boltzmann equation with three-phonon, four-phonon and isotope scattering, and wave-like tunnelling between branches, on forces from r²SCAN", "program": "The DFT code, phono3py 4.13 and FourPhonon 1.3, with our own scripts for the force constants", "known_error": "In our test of r²SCAN near 300 K on 44 crystals that are bonded in three dimensions, it lay typically 13% above single crystals' measured values and 50% above polycrystals', and one in ten was off by a factor of 2."}, "notes": ["The conductivity is a mean over directions, for the perfect lattice as it is at 0 K, whether or not that survives to this temperature.", "The force constants were fitted to the forces in 54 randomly displaced supercells, with Born charges found by perturbation theory with r²SCAN.", "The strongest bonds set the cubic forces' share, which says little of a loosely held atom.", "The carriers' medians are weighted by the heat that each mode carries, and that of the free path needn't be the product of the other two. These medians follow whichever modes still carry the heat, so more scattering can raise them.", "Branches are counted from the lowest at each wavevector.", "The phonons' mesh has 405 wavevectors, and a listed mode's share of the heat is that of all its equivalent wavevectors together. The modes nearest Γ also stand for the longer waves that the mesh misses, so their shares, and those of the lowest frequencies, depend on the mesh.", "Tunnelling between branches is in the conductivity, and is left out of the shares of the heat and of the medians.", "The grains' walls are taken to scatter every phonon. The values by axis within one grain have the bulk crystal's tunnelling.", "An element's sites are numbered in the order in which the structure lists them.", "Wavevectors q are in the reciprocal axes of the conventional cell.", "The remaining notes are on the crystal's structure and ground state.", "The gap in r²SCAN is typically 20 to 30% too narrow, by our tests."], "values": {"conductivity_W_per_m_K": 3.0, "conductivity_by_axis_W_per_m_K": {"a": 3.0, "b": 3.0, "c": 2.9}, "isotopically_pure_conductivity_W_per_m_K": 3.1, "conductivity_in_100_nm_grains_W_per_m_K": 2.1, "conductivity_by_axis_within_one_100_nm_grain_W_per_m_K": {"a": 2.2, "b": 2.2, "c": 1.8}, "frequency_below_which_heat_is_carried_in_100_nm_grains_cm-1": {"50%": 64, "90%": 195}, "percent_of_heat_by_the_lowest_three_branches_in_100_nm_grains": 49, "lattice_thermal_diffusivity_mm2_per_s": 1.8, "isochoric_heat_capacity_MJ_per_m3_K": 1.69, "heat_carriers": {"median_free_path_nm": 41, "median_speed_km_per_s": 2.8, "median_lifetime_ps": 9.8, "percent_of_heat_capacity_that_carries_half_the_heat": 0.64}, "frequency_below_which_heat_is_carried_cm-1": {"50%": 52, "90%": 169}, "percent_of_heat_by_frequency_cm-1": {"0 to 25": 17, "25 to 50": 30, "50 to 75": 23, "75 to 100": 9, "100 to 125": 5, "125 to 150": 3, "150 to 175": 4, "175 to 200": 2, "200 to 225": 1, "225 to 250": 2, "over 250": 3}, "percent_of_heat_by_branch": {"1": 23, "2": 20, "3": 19, "4": 5, "5": 8, "6": 3, "7 to 48": 22}, "modes_that_carry_the_most_heat": [{"branch": 1, "at": "q = (1/9, 0, 0)", "equivalent_wavevectors": 6, "frequency_cm-1": 24, "speed_km_per_s": 2.8, "lifetime_ps": 55, "percent_of_heat": 6.3}, {"branch": 3, "at": "q = (1/9, 0, 1/5)", "equivalent_wavevectors": 12, "frequency_cm-1": 53, "speed_km_per_s": 5.2, "lifetime_ps": 9.9, "percent_of_heat": 6.2}, {"branch": 1, "at": "q = (1/9, 0, 1/5)", "equivalent_wavevectors": 12, "frequency_cm-1": 29, "speed_km_per_s": 2.8, "lifetime_ps": 30, "percent_of_heat": 5.3}, {"branch": 2, "at": "q = (1/9, 0, 1/5)", "equivalent_wavevectors": 12, "frequency_cm-1": 33, "speed_km_per_s": 3.3, "lifetime_ps": 19, "percent_of_heat": 4.9}, {"branch": 3, "at": "q = (1/9, 0, 0)", "equivalent_wavevectors": 6, "frequency_cm-1": 49, "speed_km_per_s": 5.6, "lifetime_ps": 9.8, "percent_of_heat": 4.4}, {"branch": 2, "at": "q = (1/9, 0, 0)", "equivalent_wavevectors": 6, "frequency_cm-1": 30, "speed_km_per_s": 3.5, "lifetime_ps": 23, "percent_of_heat": 4.0}, {"branch": 3, "at": "q = (0, 0, 1/5)", "equivalent_wavevectors": 2, "frequency_cm-1": 24, "speed_km_per_s": 4.5, "lifetime_ps": 67, "percent_of_heat": 4.0}, {"branch": 5, "at": "q = (1/9, 0, 2/5)", "equivalent_wavevectors": 12, "frequency_cm-1": 64, "speed_km_per_s": 4.4, "lifetime_ps": 9.3, "percent_of_heat": 3.2}], "heat_capacity_weighted_anharmonic_linewidth_percent_of_frequency": 2.3, "cubic_forces_at_classical_thermal_displacements_percent_of_harmonic": 14, "four_phonon_percent_of_heat_carrying_phonons_scattering": 7, "tunnelling_percent_of_conductivity": 6}, "structure": {"cell": {"a": 5.262, "c": 12.742}, "sites": [["Sr", "2b", 0, 0, 0.25], ["Sr", "4f", "1/3", "2/3", 0.6009], ["B", "2c", "1/3", "2/3", 0.25], ["P", "2a", 0, 0, 0], ["O", "6h", 0.4845, 0.969, 0.25]], "relaxed_in": "r²SCAN", "starting_structure": "a measured one from the Crystallography Open Database"}, "ground_state": {"method": "r²SCAN", "program": "dft", "energy_above_hull_meV_per_atom": 0, "magnetic_order": "none"}, "notes_on_the_results": {"notes": ["The conductivity would be 9% higher without four-phonon scattering, and unchanged in the relaxation-time approximation.", "Our own correction for the longest sound waves, which phono3py's mesh samples poorly, gives 14% of the conductivity.", "Tunnelling isn't calculated again for the mean values without four-phonon scattering, with one isotope of each element and in grains, but is held at 0.18 W/(m K).", "By the fitted force constants, the lowest optical mode at Γ is 62 cm⁻¹, moving the atoms mostly perpendicular to c, with 80% of its kinetic energy on Sr (46% on Sr2 and 34% on Sr1) and 16% on O; and the lowest mode of the waves that double the cell, at A, is 38 cm⁻¹, moving the atoms mostly perpendicular to c, with 76% of its kinetic energy on Sr (50% on Sr2 and 26% on Sr1) and 14% on O. Under 40 cm⁻¹ the fit can be off by tens of cm⁻¹, and can hide a weak instability.", "A separate calculation of its harmonic spectrum, by frozen waves, found no imaginary mode at its own wavevectors."]}, "run_times": {"this_property": ["Drawing of randomly displaced supercells: 1 s on 4 vCPUs (AMD EPYC).", "r²SCAN single point, 40 runs: from 8 s (64 atoms, 4 k-points) to 27 s (80 atoms, 2×2×2 k-mesh) on 16 vCPUs (AMD EPYC), summing to 8.2 min.", "r²SCAN single point, 18 runs: from 11 s (48 atoms, 4 k-points) to 26 s (64 atoms, 3 k-points) on 4 vCPUs (AMD EPYC), summing to 5.3 min.", "r²SCAN DFPT permittivity and Born charges with their ground state (16 atoms, 75 k-points, further k-points of its own for the field's response): 12 s on 16 vCPUs (AMD EPYC).", "phono3py and FourPhonon, phonon Boltzmann transport with three-phonon scattering and randomly sampled four-phonon processes, after a fit of force constants to given forces (16 atoms, 405 three-phonon q-points): 98 s on 16 vCPUs (AMD EPYC).", "Together these used 3.0 vCPU-hours."]}}